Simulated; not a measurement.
{"what": "the Ti 2p and O 1s XPS lines at a defect", "defect": "a vacancy of N", "place": "in the electrode's outer plane at interface 1", "stack": "monoclinic HfO₂(010) between TiN(001) electrodes with 7.5 more O per nm²", "series": ["XPS lines: The electrode's outermost N site at interface 1, in a stack of monoclinic HfO₂(010) between TiN(001) electrodes with 7.5 more O per nm², by what takes it", "XPS lines: A vacancy of N, in a stack of monoclinic HfO₂(010) between TiN(001) electrodes with 7.5 more O per nm², by its depth"], "model": "The clean cell has 304 atoms and an area of 107 Å², with sides of 10.6 and 10.7 Å. It repeats the electrode and the oxide with no vacuum, so it's a shorted capacitor with two interfaces, whose outer planes of metal are 21.9 Å apart. The electrode is 5 atomic planes of rock-salt TiN(001). It's strained by +2.5% and −3.0% in the plane, to fit the oxide, which has r²SCAN's lattice. The oxide has 8 O atoms beyond its formula for each interface. From interface 1 to 2, its planes of 8 cations have 16, 16, 16, 16, 16, 16, 16 and 16 O atoms before, between and after them. The learned potential PET-MAD annealed its faces from 2200 K, with springs that kept the electrode whole and the layers from mixing. r²SCAN took the lowest of 3 such stacks, tried 14 local disturbances on it (none of the last round lowered it by over 0.06 eV), and relaxed its atoms and period. It is one model, and a real interface has many structures.", "method": "XPS binding energies by ΔSCF in VASP 6.6.1, with plane waves to 420 eV and PAW potentials, in the meta-GGA r²SCAN, the meta-GGA LAK and the GGA PBEsol, each self-consistent. A binding energy is the total energy with one core electron taken from one atom, less the ground state's, with the atoms held. The valence electrons relax about the hole. The hole is spherical and has no spin, and the other core electrons are frozen, so there are no multiplets, spin–orbit splittings, satellites or widths. The structures were relaxed beforehand in our DFT code's r²SCAN. The runs have the one k-point (¼, ¼, 0), 0.2 eV of Gaussian smearing and no spin. The electron goes to the Fermi level, so the cell stays neutral. The hole's periodic images are removed by this study's own model of a Gaussian charge between grounded plates, with the oxide's calculated optical permittivity. The metal's electrons screen the hole, partly on its own atom, whose gain is counted in the bands within about 1 eV of the Fermi level. Holes are made only in the metal and within about 5.5 Å of it, since in so small a cell a further one and its images can pull the oxide's conduction band down to the Fermi level. The defect has the lowest form that a search found near its site, from starts that were built by rule or proposed by learned potentials. It's named as it was built, and its bonds show what it became. Only a few of the added and near atoms have a hole. Most near ones were picked for a bond to an added atom or for the largest change of their potential in our DFT code, so they aren't typical. The Fermi level sets its charge. Its own images are removed by that model too, with the static permittivity and a charge that is fitted to the far atoms' levels. The PAW files are Hf_sv_GW, N, O and Ti_sv. Where mixing didn't settle, a run went on by direct minimisation, and any error from FEXCP is that first try's.", "known_errors": "Against measurements, this study's HSE06 values (r²SCAN's at metals) were off on average by 0.32 eV (28.4%) in 55 shifts of atoms at interfaces or defects (with the right sign in 50 of the 51 of 0.3 eV or more), 0.33 eV (12.1%) in 16 shifts between layers (with the right sign in 16 of the 16 of 0.3 eV or more) and 0.42 eV (42% of a typical shift of 1 eV) in 38 lines counted from another element's or from a metal's Fermi level. Our marks are 25% with nine right signs in ten for each of the first two groups, and 0.5 eV for the third. By those, the first misses. Without GeO₂'s values, whose miss led us to change Ge's PAW file, the first group was 0.29 eV (26.6%) off, and the first misses. 49 more measured values have no calculated one. A measured peak's assignment to a bonding is itself often inferred, and some were measured on another shell, as Ga's and Ge's 3d. Of the shifts in the first two groups, O's 12 were 0.50 eV (32.1%) off. As a test of the frozen core, HSE06's shifts between gas molecules were set against all-electron ΔSCF in PySCF: Ti 2p was, in one shift, 0.29 eV (7%) too large; O 1s was, on average over 15 shifts, 0.02 eV (1%) off. The oxide's binding energies include this model's interface dipole, and are probably too high: against 18 measurements, such stacks' barriers for electrons in our DFT code's HSE06 were 0.8 eV off on average (25%) with oxidised interfaces and 1.3 eV (42%) with stoichiometric ones, mostly too low. In r²SCAN, in two stacks on Ru, a 4 × 4 mesh of k-points lowered the metal's line by 0.12 to 0.13 eV, which can be most of a metal atom's shift, and six of the oxide's by up to 0.06 eV (6% of a shift of 1 eV). In four stacks, twice the area moved eight of the oxide's lines by −0.07 to +0.12 eV. It raised most those whose hole draws part of an electron into the oxide, as happens where the barrier is low. ", "notes": ["With the defect, O294 lies 2.7 Å from its own site in the clean stack; O122 lies 1.6 Å from its own site in the clean stack; O294 has moved onto the site of N106; 16 bonds beyond the defect's own atoms have formed or broken, so the changes include a rearrangement of the stack."], "conventions": "A shift is positive where the binding energy is higher, and counts from a layer's mean line in the clean stack: Ti 2p from that of the electrode and O 1s from that of the monoclinic HfO₂(010). A mean line is that of the layer's regular inner atoms, with their mean initial state and the mean screening of up to three of them. In the oxide they are those 3 to 5.5 Å from the metal, which screens them more than it would a thick film, and so unevenly that this zero is uncertain by a few tenths of an eV. A shift's initial-state part is that of the core's Kohn–Sham level in the ground state, and its final-state part is the rest, which comes from how the hole is screened. Each binding energy is calculated as a difference from the same line in a gas, and put on an absolute scale by the measured Ti 2p₃/₂ at 465.4 eV in TiCl₄ (as given in Kahk, Faraday Discuss., 236, 364, 2022) and O 1s at 539.9 eV in H₂O (as given in Huang, J. Chem. Theory Comput., 20, 7990, 2024). A shift uses no measured value. Bader charges are our DFT code's, in r²SCAN, without the hole. Atoms keep their numbers in the clean stack. A depth counts from the plane that divides two layers, which an interface's own atoms can lie on either side of. Added atoms follow the last. A change is an atom's binding energy with the defect, less its own in the clean stack. Places in Å count from the defect's centre, with z across the layers.", "mean_lines_of_the_clean_stack": [{"line": "Ti 2p", "layer": "electrode", "inner_atoms": 12, "of_which_a_hole_counts_in_the_mean": 1, "shift_eV": "the zero", "Ti 2p₃/₂ binding energy from the Fermi level, eV": {"r²SCAN": 455.15, "LAK": 455.02, "PBEsol": 455.58}, "standard_deviation_of_their_initial_state_shifts_in_PBEsol_eV": 0.04}, {"line": "O 1s", "layer": "monoclinic HfO₂(010)", "inner_atoms": 32, "of_which_a_hole_counts_in_the_mean": 3, "shift_eV": "the zero", "O 1s binding energy from the Fermi level, eV": {"r²SCAN": 530.64, "LAK": 530.63, "PBEsol": 530.7}, "standard_deviation_of_their_initial_state_shifts_in_PBEsol_eV": 0.21, "part of the line that is screening by the other layers, in the continuum model, eV": -0.27}], "the_same_atoms_in_the_clean_stack": [{"atom": "Ti111", "place": "0.4 Å outside the electrode's outer plane at interface 1", "bonds_angstrom": {"O292": 2.012, "O294": 2.014, "N99": 2.097, "N100": 2.157, "N106": 2.202, "N107": 2.286, "N79": 2.654}, "bader_charge": 2.15, "Ti 2p shift, eV": {"r²SCAN": 1.44, "LAK": 1.5, "PBEsol": 1.26}, "parts_of_PBEsol's_shift_eV": {"initial_state": 1.19, "final_state": 0.07}, "Ti 2p₃/₂ binding energy from the Fermi level, eV": {"r²SCAN": 456.59, "LAK": 456.52, "PBEsol": 456.84}}, {"atom": "O294", "place": "1.9 Å into the monoclinic HfO₂(010) from the electrode's outer plane at interface 1", "bonds_angstrom": {"Ti111": 2.014, "Hf131": 2.104, "Ti110": 2.221, "Hf134": 2.273}, "bader_charge": -1.28, "O 1s shift, eV": {"r²SCAN": -0.46, "LAK": -0.48, "PBEsol": -0.4}, "parts_of_PBEsol's_shift_eV": {"initial_state": 0.19, "final_state": -0.59}, "O 1s binding energy from the Fermi level, eV": {"r²SCAN": 530.18, "LAK": 530.15, "PBEsol": 530.3}, "its_gain_of_electrons_with_the_hole_in_r²SCAN": 0.0}, {"atom": "O122", "place": "2.1 Å into the monoclinic HfO₂(010) from the electrode's outer plane at interface 1", "bonds_angstrom": {"Ti110": 1.942, "Hf134": 2.103, "Hf132": 2.105}, "bond_angles_degrees": [108, 109, 139], "bader_charge": -1.27, "O 1s shift, eV": {"r²SCAN": -0.68, "LAK": -0.69, "PBEsol": -0.63}, "parts_of_PBEsol's_shift_eV": {"initial_state": -0.16, "final_state": -0.47}, "O 1s binding energy from the Fermi level, eV": {"r²SCAN": 529.96, "LAK": 529.95, "PBEsol": 530.06}, "its_gain_of_electrons_with_the_hole_in_r²SCAN": 0.0}], "with_the_defect": [{"place": "in the electrode's outer plane at interface 1", "new_bonds_angstrom": {"Ti91–O294": 2.0, "N99–Ti103": 2.34, "N100–Ti103": 2.61, "Ti105–O294": 2.26, "O122–Hf131": 2.17, "O128–Hf132": 2.38, "Hf135–O293": 2.75, "Hf136–O295": 2.52, "O261–Hf277": 2.69, "Hf276–O287": 2.81, "Hf276–O303": 2.53}, "broken_bonds_angstrom": {"Ti17–O304": 2.86, "Ti112–O292": 2.73, "O122–Hf132": 4.17, "Hf129–O145": 3.19, "Hf131–O294": 4.66, "Hf134–O294": 3.67, "O258–Hf278": 2.91}, "atoms_with_a_hole": [{"atom": "Ti111", "which": "2.6 Å from the defect's centre", "place": "in the electrode's outer plane at interface 1", "bonds_angstrom": {"N100": 1.899, "O292": 2.016, "N107": 2.12, "N99": 2.13, "N79": 2.219, "O294": 2.315}, "bader_charge": 2.08, "Ti 2p shift, eV": {"r²SCAN": 0.86, "LAK": 0.91, "PBEsol": 0.72}, "parts_of_PBEsol's_shift_eV": {"initial_state": 0.72, "final_state": 0.0}, "Ti 2p₃/₂ binding energy from the Fermi level, eV": {"r²SCAN": 456.01, "LAK": 455.93, "PBEsol": 456.3}, "change_eV": {"r²SCAN": -0.58, "LAK": -0.59, "PBEsol": -0.54}, "parts_of_PBEsol's_change_eV": {"initial_state": -0.46, "final_state": -0.08}}, {"atom": "O294", "which": "0.3 Å from the defect's centre", "place": "0.3 Å into the electrode from the electrode's outer plane at interface 1", "bonds_angstrom": {"Ti91": 1.998, "Ti110": 2.004, "Ti105": 2.263, "Ti111": 2.315}, "bader_charge": -1.32, "O 1s shift, eV": {"r²SCAN": -0.43, "LAK": -0.41, "PBEsol": -0.4}, "parts_of_PBEsol's_shift_eV": {"initial_state": 0.63, "final_state": -1.03}, "O 1s binding energy from the Fermi level, eV": {"r²SCAN": 530.21, "LAK": 530.22, "PBEsol": 530.3}, "change_eV": {"r²SCAN": 0.04, "LAK": 0.07, "PBEsol": 0.0}, "parts_of_PBEsol's_change_eV": {"initial_state": 0.45, "final_state": -0.45}}, {"atom": "O122", "which": "2.8 Å from the defect's centre", "place": "1.9 Å into the monoclinic HfO₂(010) from the electrode's outer plane at interface 1", "bonds_angstrom": {"Ti110": 1.956, "Hf134": 2.137, "Hf131": 2.17}, "bond_angles_degrees": [107, 126, 126], "bader_charge": -1.32, "O 1s shift, eV": {"r²SCAN": -0.03, "LAK": 0.02, "PBEsol": -0.06}, "parts_of_PBEsol's_shift_eV": {"initial_state": 0.45, "final_state": -0.51}, "O 1s binding energy from the Fermi level, eV": {"r²SCAN": 530.62, "LAK": 530.65, "PBEsol": 530.64}, "its_gain_of_electrons_with_the_hole_in_r²SCAN": 0.0, "change_eV": {"r²SCAN": 0.66, "LAK": 0.71, "PBEsol": 0.58}, "parts_of_PBEsol's_change_eV": {"initial_state": 0.61, "final_state": -0.03}}], "near_atoms_angstrom": {"O294": [-0.31, 0.05, -0.11], "Ti105": [1.87, -0.48, 0.16], "Ti110": [-0.07, 2.01, 0.22], "Ti91": [-0.34, -0.12, -2.1], "O126": [-0.39, -1.16, 2.2], "N98": [2.03, 1.56, -0.01], "Ti111": [-2.59, 0.33, 0.21], "N75": [1.74, -0.51, -2.03], "Ti118": [-0.4, -2.58, 0.89], "O122": [-0.38, 1.82, 2.14], "N78": [-0.02, 2.01, -2.07], "N102": [1.42, -2.54, -0.05], "O123": [2.03, -0.35, 2.15], "N88": [-0.65, -2.18, -2.12], "N79": [-2.39, 0.31, -2.0], "N99": [-2.08, 2.39, 0.0], "N107": [-2.7, -1.78, 0.03]}, "PBEsol's initial-state changes of the near atoms' lines, with no hole, eV": {"O294 1s": 0.45, "Ti105 2p": 0.22, "Ti110 2p": 0.1, "Ti91 2p": 0.0, "O126 1s": 0.21, "N98 1s": 0.11, "Ti111 2p": -0.46, "N75 1s": 0.07, "Ti118 2p": -0.04, "O122 1s": 0.61, "N78 1s": 0.19, "N102 1s": 0.06, "O123 1s": 0.17, "N88 1s": 0.02, "N79 1s": 0.21, "N99 1s": 0.42, "N107 1s": 0.07}}], "agreement_of_the_functionals_on_the_changes": {"margin": 0.1, "all methods": {"on_each_atom's_sign": {"agree": 2, "disagree": 0, "too_close_to_tell": 1}, "on_each_pair's_order": {"agree": 3, "disagree": 0}}, "LAK against r²SCAN": {"on_each_atom's_sign": {"agree": 2, "disagree": 0, "too_close_to_tell": 1}, "on_each_pair's_order": {"agree": 3, "disagree": 0}, "mean_difference": 0.0233, "mean_absolute_difference_as_percent_of_the_mean_size": 7.0, "mean_absolute_difference_in_changes_between_atoms_as_percent_of_their_mean_size": 4.8}, "PBEsol against r²SCAN": {"on_each_atom's_sign": {"agree": 2, "disagree": 0, "too_close_to_tell": 1}, "on_each_pair's_order": {"agree": 3, "disagree": 0}, "mean_difference": -0.0267, "mean_absolute_difference_as_percent_of_the_mean_size": 12.5, "mean_absolute_difference_in_changes_between_atoms_as_percent_of_their_mean_size": 9.7}}, "median minutes for one hole on 32 CPUs, with each functional starting from the last one's orbitals": {"PBEsol": 12.4, "r²SCAN": 10.4, "LAK": 13.3}, "run_times": ["single points of the ground state in VASP, in PBEsol, then r²SCAN, then LAK, 2 runs (303 to 304 atoms): 2,942 to 3,505 s each on 32 vCPUs (AMD EPYC).", "single points with a core hole in VASP, in PBEsol, then r²SCAN, then LAK, 10 runs (303 to 304 atoms): 1,310 to 3,624 s each on 32 vCPUs (AMD EPYC, Intel Xeon)."]}